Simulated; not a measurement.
{"formula": "Rb2PbCl6", "space_group": "Fm-3m", "property": "refractive index and optical absorption", "method": {"name": "r²SCAN+rVV10 by independent particles, moved to HSE06's gap, without excitons, local fields, phonons or spin–orbit coupling", "program": "dft", "known_error": "In our tests on 54 crystals with direct gaps over 1.2 eV, it missed the refractive index measured below the gap by 3% on average, while Abbe numbers were about a quarter too high, and absorption near the edge was often only half the measured."}, "notes": ["If p, d or f levels of Pb form a band edge, spin–orbit coupling mixes them, which can brighten a weak or forbidden transition, though not one that parity forbids.", "The onsets share the error of HSE06's gap. In our tests on 150 semiconductors to which it gave 1 to 4 eV, HSE06 missed the measured gap by 0.3 eV on average, and was up to about 1 eV too narrow in ionic ones.", "The remaining notes are on the crystal's structure and ground state.", "The gap of a halide in r²SCAN+rVV10 is typically 25 to 35% too narrow, by our tests."], "caution": "Some of these results are doubtful; see the notes after them.", "values": {"refractive_index_at_long_wavelengths": 1.84, "electronic_permittivity": 3.4, "refractive_index_at_589_nm": 1.93, "abbe_number": null, "onset_of_direct_absorption_at_1_per_μm_eV": 2.71, "onset_above_band_gap_eV": 0.42, "onset_of_direct_absorption_at_10_per_μm_eV": 3.34, "direct_absorption_at_589_nm_per_μm": 0, "efficiency_of_an_ideal_solar_cell_0.5_μm_thick_by_direct_absorption_percent": 7.3}, "structure": {"cell": {"a": 10.131}, "sites": [["Rb", "8c", 0.25, 0.25, 0.25], ["Pb", "4a", 0, 0, 0], ["Cl", "24e", 0.2499, 0, 0]], "relaxed_in": "r²SCAN+rVV10", "starting_structure": "a measured one from the Crystallography Open Database"}, "ground_state": {"method": "r²SCAN+rVV10", "program": "dft", "energy_above_hull_meV_per_atom": 0, "magnetic_order": "none"}, "notes_on_the_results": {"notes": ["Every transition is moved up by 0.83 eV, which makes the least direct gap 2.29 eV, as in HSE06. That is also its band gap.", "The transition across r²SCAN+rVV10's least direct gap, at Γ, is forbidden or nearly so: its Kane energy 2|p|²/m is under 0.01 eV. The first transition at that point whose mean Kane energy is 1 eV or more lies 0.43 eV higher.", "Direct absorption that is under 1 per μm, but can still matter in a thick piece, begins at the least direct gap of 2.29 eV.", "Up to 9 eV, the mean ε₂, smoothed, has peaks of 1.7 at 3.7 eV and 4.1 at 5.8 eV.", "The index rises by 0.1117 from 656 to 486 nm, for an Abbe number of 8.3, which doesn't count, since the crystal absorbs at or near those wavelengths.", "Sunlight (AM1.5G) offers 9.1 mA/cm² above the band gap of 2.29 eV, of which a film 500 nm thick on a mirror, with no reflection at its front, absorbs 4.0. With only the radiative loss of a perfect absorber with that gap, a film's efficiency would be 7.3%."]}, "run_times": {"this_property": ["HSE06 single point (9 atoms, 4×4×4 k-mesh): 11 s on 16 vCPUs (AMD EPYC).", "r²SCAN+rVV10 single point with independent-particle optics, 2 runs (9 atoms, 4×4×4 k-mesh): 7 s (1 k-point for the optics, 15 empty bands) and 30 s (47 empty bands) on 4 vCPUs (AMD EPYC).", "Together these used 5.4 vCPU-minutes."]}}